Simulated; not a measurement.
{"material": "amorphous Al₆₇Hf₁₇La₁₆ oxynitride with 42% N", "nominal_atomic_percent": {"Al": 29.01, "Hf": 7.36, "La": 6.93, "N": 23.82, "O": 32.89}, "how_its_cells_were_made": "The learned potential PET-MAD-S 1.6 cooled 6 melts of about 99 atoms (starting temperature 3500 to 3800 K) at 77 to 83 K/ps, with its pressure corrected to DFT's, to 45% of their starting temperature, and then to 300 K in a few ps. VASP, in r²SCAN+rVV10 without spin, then relaxed each glass's atoms and volume at 0 K. Springs kept the hot anions from pairing. So fast a quench leaves more disorder than a real glass has, and the composition may really crystallise or unmix.", "cell": "Number 1 of 6. One cell's values scatter about the glass's.", "atoms_in_the_cell": {"Al": 28, "Hf": 7, "La": 7, "N": 23, "O": 32}, "structure": {"method": "A learned potential's quench, last relaxed in r²SCAN+rVV10 by our DFT code.", "cubic_cell_side_angstrom": 10.725, "positions_angstrom": {"Al": [[4.09, 9.45, 10.47], [1.54, 1.26, 6.71], [4.69, 5.5, 3.7], [10.21, 3.54, 2.52], [2.99, 3.78, 7.03], [0.3, 0.95, 3.54], [8.83, 1.31, 1.43], [2.63, 9.91, 4.96], [5.81, 3.89, 8.87], [8.0, 10.54, 3.96], [3.19, 5.26, 9.11], [8.44, 3.06, 7.72], [1.22, 9.28, 7.47], [9.89, 8.5, 5.36], [5.93, 3.61, 5.78], [6.49, 7.88, 9.19], [4.57, 1.33, 7.54], [5.63, 5.44, 0.62], [10.22, 9.01, 2.33], [4.75, 8.36, 4.05], [4.91, 6.26, 6.75], [2.05, 7.78, 9.84], [9.68, 6.33, 1.18], [4.38, 9.16, 7.51], [8.19, 4.06, 0.16], [8.42, 2.36, 4.63], [5.62, 0.19, 5.06], [9.53, 0.49, 6.81]], "Hf": [[2.23, 6.71, 5.4], [3.61, 2.29, 10.56], [10.67, 3.86, 5.81], [9.39, 6.08, 4.16], [6.12, 2.7, 2.38], [2.98, 9.86, 2.1], [7.24, 8.57, 6.37]], "La": [[0.71, 10.71, 10.17], [6.83, 8.22, 1.75], [0.46, 3.95, 9.94], [9.72, 7.07, 8.36], [3.09, 2.74, 3.97], [7.29, 0.29, 9.62], [2.15, 6.47, 1.9]], "N": [[8.01, 8.64, 8.45], [3.14, 5.68, 7.14], [4.66, 4.68, 10.01], [4.79, 6.77, 4.99], [3.61, 0.33, 0.42], [1.89, 5.98, 10.15], [5.41, 3.88, 4.06], [2.77, 8.43, 3.9], [0.68, 8.54, 9.01], [8.84, 9.97, 5.64], [0.4, 0.19, 7.62], [2.66, 8.53, 0.7], [9.5, 2.97, 0.88], [8.6, 7.13, 5.77], [6.79, 4.19, 1.26], [6.33, 9.27, 4.54], [6.81, 1.36, 4.24], [0.51, 5.69, 5.17], [5.47, 10.59, 6.96], [1.73, 2.96, 6.05], [9.26, 3.99, 4.11], [9.25, 1.19, 3.25], [5.56, 7.73, 7.59]], "O": [[7.56, 3.64, 9.18], [0.61, 8.13, 6.28], [6.56, 6.74, 10.53], [8.57, 1.35, 8.05], [5.8, 4.75, 7.23], [8.43, 6.54, 2.4], [9.92, 4.07, 7.71], [2.92, 0.96, 7.78], [4.44, 2.75, 6.42], [7.55, 3.14, 6.2], [9.79, 1.94, 5.79], [2.66, 3.56, 8.75], [10.44, 8.0, 3.76], [7.06, 1.27, 1.17], [4.21, 2.73, 1.73], [5.81, 9.21, 10.25], [2.85, 9.18, 6.56], [2.88, 5.27, 3.86], [1.66, 2.22, 0.03], [0.09, 5.21, 2.01], [4.8, 6.18, 2.04], [10.51, 7.86, 1.04], [0.92, 2.56, 3.09], [1.36, 0.42, 4.96], [4.82, 9.06, 2.36], [3.91, 0.31, 4.37], [0.8, 10.32, 2.37], [9.22, 5.53, 10.41], [9.31, 0.12, 0.19], [8.53, 9.48, 2.58], [3.44, 8.78, 8.99], [5.25, 2.13, 9.0]]}}, "density": {"method": "The volume that VASP's r²SCAN+rVV10 gave after the learned potential's quench.", "known_error": "It was 4% from the measured density (root mean square) in 45 oxide glasses and dense films.", "g_per_cm3": 5.13}, "thermal_conductivity": {"method": "Calculated by the harmonic theory of Allen and Feldman, in r²SCAN+rVV10 without spin, by our plane-wave PAW DFT code. That relaxed the cell's atoms again at its volume, to 0.003 eV/Å, and found its force constants by perturbation theory, at 500 eV and Γ. They were interpolated to 4×4×4 wavevectors, with the long-ranged forces of the Born charges. A mode's diffusivity sums its couplings to the others by the heat flux, and we gave that sum's delta function a Gaussian's standard deviation of 1.4 meV, which is four spacings of the lower half of the modes. The modes have Bose–Einstein statistics, and the structure is frozen at every temperature. Anharmonicity, the long free paths of sound waves, any electrons' heat and a film's interfaces are left out.", "known_error": "It usually reads low, and it failed its check on films. For about 55 bulk oxide glasses at room temperature, it gave a median 0.8 of the measured value, and 0.65 to 1.1 for eight in ten. About a quarter of those were measured as diffusivities, which we multiplied by our own heat capacities. For 19 oxide and nitride films the median was 0.8 too, but that range was 0.5 to 1.6, and it predicted the changes between one laboratory's films no better than assuming none. In–Zn and In–Ga–Zn oxides read 0.45 to 0.75, and no oxide of Hf or Zr could be checked. Other temperatures are nearly unchecked, and the cold values can be much lower still, as Si₃N₄'s was at 100 K.", "at_300_k_w_per_m_k": 0.857, "along_x_y_and_z_at_300_k_w_per_m_k": [0.804, 0.916, 0.85], "by_temperature_w_per_m_k": {"100 K": 0.366, "150 K": 0.54, "200 K": 0.677, "250 K": 0.78, "300 K": 0.857, "400 K": 0.956, "500 K": 1.01, "600 K": 1.05}}, "dielectric_response": {"method": "Perturbation theory in r²SCAN+rVV10 by our DFT code, on a shifted 2×2×2 mesh, with the ions' part from the harmonic modes at Γ. One soft mode can dominate that part in a cell.", "known_error": "These weren't themselves checked against measurements. In 356 oxide cells both constants were a median 2% above those of a method in VASP, whose static constant erred by about 25% against measured oxides. That one was 1.6 to 1.8 times too high for five of nine films with much La or Zr, and only 0.4 to 0.6 of the four highest measured constants, those of Nb₂O₅, SrTa₂O₆, LaLuO₃ and a bismuth borate.", "electronic_dielectric_constant": 4.23, "static_dielectric_constant": 15.3, "mean_born_charges_e": {"Al": 2.64, "Hf": 4.52, "La": 4.08, "N": -2.68, "O": -2.27}}, "run_times": ["r²SCAN+rVV10 relaxation, perturbation theory with a field and Allen–Feldman sums in our DFT code (97 atoms): 425 s on 16 vCPUs (AMD EPYC)."]}